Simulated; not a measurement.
{"formula": "Ba4BiInO8", "space_group": "Cmmm", "property": "large polarons", "method": {"name": "r²SCAN, by Fröhlich's model and Feynman's solution of it, from the band masses, the Born charges and the vibrations at Γ", "program": "dft", "known_error": "In our tests on six simple semiconductors and halides, the electrons' coupling lay within 20% of the value that follows from measurements in five (listed by Devreese, arXiv:cond-mat/0004497) and was half of it in CuCl (whose measured phonon we took from memory), and holes, edges of d or f bands and compounds of Pb, Bi or Po weren't tested."}, "notes": ["Spin–orbit coupling is left out. Where an edge is made of the levels of Bi or In, other than s levels, it can change that carrier's mass severalfold, and the other values change with the mass.", "Masses are in electron masses, at the polar phonons' energy from each band edge, and α is the Fröhlich coupling. The model leaves out short-range forces, which can trap a carrier whatever its α.", "Here k is in the reciprocal vectors of the cell that is given.", "The remaining notes are on the crystal's structure and ground state.", "The gap of an oxide of Zn, Cd, In or tetravalent Sn in r²SCAN is often half the real one."], "caution": "Some of these results are doubtful; see the notes after them.", "values": {"electron_frohlich_coupling": null, "electron_polaron_binding_meV": null, "electron_polaron_mass_m_e": null, "hole_frohlich_coupling": null, "hole_polaron_binding_meV": null, "hole_polaron_mass_m_e": null, "mean_longitudinal_polar_phonon_meV": null}, "structure": {"cell": {"a": 6.022, "b": 13.324, "c": 6.026}, "sites": [["Ba", "4i", 0, 0.3556, 0], ["Ba", "4j", 0, 0.1472, 0.5], ["Bi", "2a", 0, 0, 0], ["In", "2c", 0.5, 0, 0.5], ["O", "4i", 0, 0.1596, 0], ["O", "4j", 0, 0.3395, 0.5], ["O", "8o", 0.2465, 0, 0.2436]], "relaxed_in": "r²SCAN", "starting_structure": "a calculated one, made by putting other elements into a structure from the Materials Project or the Crystallography Open Database and relaxing it with the learned potential PET-OMat"}, "ground_state": {"method": "r²SCAN", "program": "dft", "energy_above_hull_meV_per_atom": 0, "magnetic_order": "none"}, "notes_on_the_results": {"notes": ["A vibration at Γ is too near zero to tell whether the crystal would distort. It lies at 21i cm⁻¹, and its kinetic energy is 58% O and 42% Ba.", "ε∞ is 4.40. What follows is for the undistorted crystal, and leaves out any vibration that stays imaginary with the long wave's own field. By the others, 1/ε∞ − 1/ε₀, as a mean over directions, is 0.183. The longitudinal polar modes that screen most lie between 18 and 79 meV. One mean stands for them only roughly. Of all this, only ε∞ counts as a value.", "Electrons, at Γ: the conductivity mass is 0.58, and α uses ⟨√m⟩² = 0.58. Summed over the polar modes, α is 2.54, and with a mean phonon of 44 meV the length √(ħ/2mω) is 12.1 Å. The polaron is bound by 117 meV, and its mass is 0.97. None of these numbers for the electrons counts as a value, since the crystal may distort.", "Holes, at a point near k = (0.58, 0.03, 0.5): the conductivity mass is 1.9, and α uses ⟨√m⟩² = 2.1. Summed over the polar modes, α is 4.76, and with a mean phonon of 45 meV the length √(ħ/2mω) is 6.4 Å. The polaron is bound by 228 meV, and its mass is 8.4. By direction and band, the masses run from about 1.5 to 5.4 or more, so one mass stands for them only roughly. Another valley at the zone-boundary point k = (0, 1, 0), 0.08 eV further from the gap, is left out. None of these numbers for the holes counts as a value, since the crystal may distort."]}, "run_times": {"this_property": ["r²SCAN DFPT Γ-point phonons, permittivity and Born charges with their ground state (14 atoms, 72 k-points, further k-points of its own for the field's response): 38 s on 16 vCPUs (AMD EPYC).", "r²SCAN single point with band energies, 5 runs (14 atoms, 36 k-points): from 9 s (bands at 1 k-point) to 21 s (bands at 56 k-points) on 4 vCPUs (AMD EPYC), summing to 61 s.", "r²SCAN single point with band energies (14 atoms, 36 k-points, bands at 197 k-points): 15 s on 16 vCPUs (AMD EPYC).", "Together these used 18 vCPU-minutes."]}}